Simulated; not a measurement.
{"series": "Crystals of Cu3 with 1 ligand bound by 1 N to 2 metal atoms, 2 ligands bound by 2 N to 2 metal atoms", "what_changes": "the ligands, or the crystal's form", "about": "These values are gathered from the members' own records, and the series may have further members that aren't given here. A pair of members is compared in the methods that have both. The methods disagree on it if two put it in opposite orders, each by more than any stated margin, and it's otherwise too close to tell if one is within that margin. Signs are counted likewise. A percentage is null where the mean size is within the margin. Agreement between methods doesn't show that they're right.", "quantities": [{"quantity": "the static energy of sublimation, in kJ/mol", "methods_and_checks": ["Plane-wave PAW DFT in VASP 6.6.1, at 520 eV, without spin–orbit coupling. rev-vdW-DF2 relaxed the crystal, with its cell and in its starting symmetry unless a mode at Γ proved clearly unstable, and the free molecule. r²SCAN-D4, r²SCAN+rVV10 and, in all but the dearest crystals, PBE0-D4 are single points on those structures. The compound is taken to stay this crystal and to evaporate whole: melting, other crystal forms, the loss of a ligand and decomposition weren't calculated, so a value doesn't show that it can be sublimed. In a check against measurements, rev-vdW-DF2 met our marks for enthalpies and temperatures, but missed our mark for changes between like compounds. They're mostly halides, carbonyls, cyclopentadienyls and β-diketonates, with no amide or alkoxide. Some vibrations, single points and gases' shapes were redone after its first scores. On 69 measured crystals the enthalpy's mean error was 13% in rev-vdW-DF2, 13% in r²SCAN-D4, 19% in r²SCAN+rVV10 and 11% in PBE0-D4, with biases of +8%, +3%, +17% and +3%. Part of that is the measurements', as two of one compound differ by 13% on average, in the 39 that have several. In rev-vdW-DF2 the change between 92 like pairs was off by 14 kJ/mol (81% of its mean size), with the right sign in 40 of the 53 changes of 10 kJ/mol or more. On 29, the kelvins at which a measured pressure is reached were off by 8%, 12%, 8% and 12%, in that order of methods, and the pressures by a mean 1.0, 1.6, 1.0 and 1.7 powers of ten. For the 16 metal-organics, hypothetical packings included, log10 of the calculated pressure over the measured one averaged +1.2, +1.9, +0.1 and +2.4, and 9 M(acac)3's entropies of sublimation were 12 to 20% too high, which r²SCAN+rVV10's high enthalpies offset. Hypothetical packings were off by 24% in 25 enthalpies and 15% in 6 temperatures, in rev-vdW-DF2. The worst temperature, ZrBr4's, was off by -44%."], "members": [{"member": "Cu3(C11H24N3)2(NMe2) (C11H24N3 is CN(C)C(=NC(C)(C)C)[N-]C(C)(C)C; NMe2 is C[N-]C) in P2_1/c, COD 4327782", "rev-vdW-DF2": 150.6, "r²SCAN-D4": 133.0, "r²SCAN+rVV10": 156.2, "PBE0-D4": 123.6}, {"member": "Cu3(C9H24N3Si2)2(hmds) (C9H24N3Si2 is CN(C)C(=N[Si](C)(C)C)[N-][Si](C)(C)C; hmds is C[Si](C)(C)[N-][Si](C)(C)C) in C2/c, COD 2221274", "rev-vdW-DF2": 174.8, "r²SCAN-D4": 154.0, "r²SCAN+rVV10": 176.4, "PBE0-D4": 148.5}], "agreement": {"margin": 2.0, "all methods": {"on_each_member's_sign": {"agree": 2, "disagree": 0}, "on_each_pair's_order": {"agree": 1, "disagree": 0}}, "r²SCAN-D4 against rev-vdW-DF2": {"on_each_member's_sign": {"agree": 2, "disagree": 0}, "on_each_pair's_order": {"agree": 1, "disagree": 0}, "mean_difference": -19.2, "mean_absolute_difference_as_percent_of_the_mean_size": 11.8, "mean_absolute_difference_in_changes_between_members_as_percent_of_their_mean_size": 13.2}, "r²SCAN+rVV10 against rev-vdW-DF2": {"on_each_member's_sign": {"agree": 2, "disagree": 0}, "on_each_pair's_order": {"agree": 1, "disagree": 0}, "mean_difference": 3.6, "mean_absolute_difference_as_percent_of_the_mean_size": 2.2, "mean_absolute_difference_in_changes_between_members_as_percent_of_their_mean_size": 16.5}, "PBE0-D4 against rev-vdW-DF2": {"on_each_member's_sign": {"agree": 2, "disagree": 0}, "on_each_pair's_order": {"agree": 1, "disagree": 0}, "mean_difference": -26.7, "mean_absolute_difference_as_percent_of_the_mean_size": 16.4, "mean_absolute_difference_in_changes_between_members_as_percent_of_their_mean_size": 2.9}}}]}